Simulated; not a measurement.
{"formula": "SrC18", "space_group": "P-62m", "property": "optical response and colour of a metal", "method": {"name": "r²SCAN+rVV10", "program": "dft", "known_error": "In our tests on 21 metals, its reflectance near 633 nm missed the measured one by 4 percentage points in the median, but by 19 to 28 in copper, TiN and AuAl₂, and in an earlier test by 38 in VN."}, "notes": ["The spectrum is that of independent particles, without local fields or spin–orbit coupling. The free electrons' damping isn't calculated, but taken as 0.1 eV. The transitions between bands are smeared by 0.1 eV, and their lifetimes, which would smooth peaks and dips, are left out.", "A reflectance is a flat surface's at normal incidence, and the colour is that of its mirror reflection in daylight. They and ε are means over polarisations. The film is free-standing and has that mean ε, and the sunlight is AM1.5G. The sphere is far smaller than the wavelength, and a value for a range is a mean over photon energy. The dip is the lowest clear local minimum from 390 to 750 nm, and its place is only rough.", "Local fields would change ε most for light polarised perpendicular to its layers.", "The lowest plasmon is taken as the first energy at which ε₁ rises through zero with an ε₂ under 2, or under 5 if that zero is sharp. The strongest peak of energy loss can lie far higher."], "caution": "Some of these results are doubtful; see the notes after them.", "values": {"unscreened_plasma_energy_of_free_electrons_eV": 4.19, "least_unscreened_plasma_energy_over_polarisations_eV": 0.14, "polarisation_of_plasmon_and_onset": "across c", "lowest_plasmon_eV": 6.7, "interband_onset_eV": null, "reflectance_percent": {"450 nm": 14, "550 nm": 18, "633 nm": 31, "650 nm": 33}, "permittivity_at_633_nm": {"ε1": -0.9, "ε2": 2.3}, "dip_in_reflectance": {"wavelength_nm": 460, "reflectance_percent": 14}, "interband_ε2": {"0.5 eV": 3.7, "0.75 eV": 28, "1 eV": 15, "1.25 eV": 2.3, "1.5 eV": 2.2, "2 eV": 2.1, "3 eV": 3.0, "5 eV": 3.2}, "plasmonic_quality_−ε1/ε2_at_633_nm": 0.38, "colour_CIELAB": {"L*": 52, "a*": 12, "b*": 11, "C*": 16}, "sunlight_absorbed_by_an_opaque_piece_percent": 51, "daylight_through_a_10_nm_film_percent": 78, "width_of_hyperbolic_range_eV": 0.31, "absorption_of_a_small_sphere_in_water_um2_per_um3": {"400 to 700 nm": 21, "700 to 1350 nm": 17}, "mean_interband_ε2_from_800_to_2500_nm": 12}, "structure": {"cell": {"a": 4.271, "c": 11.669}, "sites": [["Sr", "1a", 0, 0, 0], ["C", "1b", 0, 0, 0.5], ["C", "2d", "1/3", "2/3", 0.5], ["C", "3g", 0.3333, 0, 0.5], ["C", "6i", 0.333, 0, 0.2159], ["C", "6i", 0.667, 0, 0.2159]], "relaxed_in": "r²SCAN+rVV10", "starting_structure": "a guess, made by putting other elements into another crystal's structure, and relaxing or resizing it with learned potentials"}, "ground_state": {"method": "r²SCAN+rVV10", "program": "dft", "energy_above_hull_meV_per_atom": 5, "magnetic_order": "none"}, "notes_on_the_results": {"notes": ["The free electrons' plasma energy is 4.19 eV (5.1 across c and 0.1 along c). The plasmon is given for light polarised across c, where the crystal conducts best. That polarisation's ε₁ first rises through zero at 2.23 eV, but with an ε₂ of 3.4 that is too damped to count as a plasmon. With such a loss a zero counts only if its width is under a fifth of its energy, and this one's width is 1.13 eV. The lowest zero that is sharp, or has little loss, is the plasmon at 6.70 eV. By axis, the lowest plasmons are: 6.70 eV (a zero at 2.23 eV is too damped) across c and 1.58 eV along c.", "Up to 8 eV, the mean ε₂ of the transitions between bands has local peaks of 28 at 0.8 eV and 6.4 at 4.4 eV. For light polarised across c, the ε₂ of the transitions between bands is already over 1 at 0.3 eV, the lowest energy that is looked at, so no onset is given. A clear window, in which it stays under 1 just above the plasmon, is looked for only where the plasmon lies under 5 eV.", "At 633 nm, by axis, ε is −2.2 + 3.4i across c and 1.8 + 0.18i along c. Depending on the polarisation, it reflects 45% across c and 2% along c, a contrast of 43 points.", "Between 0.5 and 5 eV, a small sphere of it in water absorbs with its most prominent peak at 1.34 eV, where its cross-section for each volume is 151 μm² per μm³ and ε is −3.4 + 0.29i for the polarisation that absorbs most. The sphere's plasmon needs ε₁ near −3.5 and a small ε₂.", "From 0.3 eV, the lowest energy that is looked at, to 0.61 eV the crystal is hyperbolic: ε₁ is negative for one polarisation and positive for another, and in both larger in size than ε₂. The loss matters least at 0.44 eV, where ε is −110 + 33i across c and 13 + 0.24i along c. Its upper end is set by the negative ε₁, and just beyond it ε is −35 + 37i across c.", "Along the direction that has next to no free electrons, ε₁ is negative near 1.2 eV, just above a strong transition between bands. Local fields would move that resonance up, and its lifetime, which the smearing here gives no far tail, would weaken it. So a contrast, a colour or a hyperbolic range that rests on it is unreliable."]}, "run_times": {"this_property": ["r²SCAN+rVV10 single point with independent-particle optics (19 atoms, 400 k-points, 115 bands, k·p interpolation between the k-points): 1.8 min on 4 vCPUs (AMD EPYC)."]}}